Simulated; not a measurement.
{"formula": "InSe", "space_group": "C2/m", "property": "a calculation that gave no result", "of": {"calculation": "a search for hops corrected by DFT", "settings": {"ion": "Se", "by": "vacancy", "directions": 1}}, "method": {"name": "a search for hops corrected by DFT, for the crystal as relaxed in r²SCAN+rVV10", "program": "UPET 0.3.1, and the DFT code"}, "notes": ["The remaining notes are on the crystal's structure and ground state.", "The gap in r²SCAN+rVV10 is typically 20 to 30% too narrow, by our tests."], "caution": "The crystal's structure or ground state is in some doubt; see the notes after the results.", "structure": {"cell": {"a": 11.752, "b": 4.106, "c": 4.711, "beta": 110.35}, "sites": [["In", "4i", 0.1131, 0, 0.4644], ["Se", "4i", 0.3424, 0, 0.8506]], "relaxed_in": "r²SCAN+rVV10", "starting_structure": "a calculated one from the Materials Project"}, "ground_state": {"method": "r²SCAN+rVV10", "program": "dft", "energy_above_hull_meV_per_atom": 14, "magnetic_order": "none"}, "notes_on_the_results": {"notes": ["No barrier is given for Se by vacancies, since DFT moves the vacancy's atoms so far from the learned potential's places that it may be another one. The search ran in the learned potential PET-MAD, in a supercell of 48 atoms that repeats every 11.1 Å, with the crystal's lattice held. The vacancy is made by removing Se²⁻, against a uniform background charge. Energies are counted from the vacancy's lowest form, and the potential's values, in the same supercell, are in brackets. Those values and all of the potential's other figures below come from structures that the potential relaxed and DFT didn't. The hop calculated in r²SCAN+rVV10 is one of 3.61 Å, with its saddle at 1.04 eV (1.03). The potential's own energies, on structures that it relaxed and DFT didn't, give 1.03 eV in this supercell. Taken as they stand, DFT's give a path along b at 1.04 eV. That figure fails a check, so it may be far off, and doesn't count as a value. The potential's own figures are also in doubt, since the top of a hop that may decide the barrier changes from 1.03 to 0.73 eV between supercells of 48 and 288 atoms. Within one search, any second potential only recalculates the energies, with no atom moved, and its figures aren't given here.", "The remaining notes are on the crystal's structure and ground state.", "The crystal lies 14 meV per atom above another structure of this formula, one from the Materials Project in space group R3m."]}, "run_times": {"this_calculation": ["The learned potential PET-MAD, relaxations and nudged elastic bands for a vacancy's hops, then single points of the smaller cell in PET-OMat (47 atoms, at least 5 paths, minima and saddles relaxed again with 287 atoms): 8.3 min on 16 vCPUs (AMD EPYC).", "The learned potential PET-MAD, finite-difference Hessian to precondition DFT's steps, 2 runs (47 atoms): 39 to 40 s each on 4 vCPUs (AMD EPYC).", "r²SCAN+rVV10 single point, 13 runs (47 atoms, 1 k-point, charged cell): 18 to 33 s each on 4 vCPUs (AMD EPYC), summing to 5.0 min.", "Together these used 2.6 vCPU-hours."]}}